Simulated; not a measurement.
{"formula": "Pd12GaBi3", "space_group": "P4/mmm", "property": "plasma frequency and Fermi velocity", "method": {"name": "r²SCAN", "program": "The DFT code and BoltzTraP2 26.3.1", "known_error": "In our tests on 28 metals, its plasma frequencies missed the measured ones by 13% in the median and were mostly too high, most of all in the magnets Fe and FeSn, at 1.7 and 2.6 times the measured."}, "notes": ["BoltzTraP2 interpolated the bands from 1309 irreducible k-points. The sums over the Fermi surface are at 300 K, without spin–orbit coupling. The plasma frequency is Drude's, unscreened. All electrons are taken to have one mean free path λ, which isn't calculated. Correlations that make electrons heavier are left out."], "values": {"plasma_frequency_eV": 3.1, "rms_fermi_velocity_1e5_m_per_s": 3.52, "resistivity_times_mean_free_path_1e-16_ohm_m2": 20.3, "lowest_plasma_frequency_eV": 2.41, "highest_plasma_frequency_eV": 3.4, "resistivity_times_mean_free_path_along_best_axis_1e-16_ohm_m2": 17.1, "resistivity_times_mean_free_path_along_worst_axis_1e-16_ohm_m2": 32.9}, "structure": {"cell": {"a": 4.068, "c": 16.03}, "sites": [["Pd", "1a", 0, 0, 0], ["Pd", "1b", 0, 0, 0.5], ["Pd", "2g", 0, 0, 0.2452], ["Pd", "4i", 0, 0.5, 0.1131], ["Pd", "4i", 0, 0.5, 0.3717], ["Ga", "1c", 0.5, 0.5, 0], ["Bi", "1d", 0.5, 0.5, 0.5], ["Bi", "2h", 0.5, 0.5, 0.239]], "relaxed_in": "r²SCAN", "starting_structure": "a calculated one from the Alexandria database"}, "ground_state": {"method": "r²SCAN", "program": "dft", "energy_above_hull_meV_per_atom": 16, "magnetic_order": "none"}, "notes_on_the_results": {"notes": ["The plasma frequency is 3.40 eV in the ab plane and 2.41 along c, with a root mean square of 3.10. On their own k-mesh, these sums have 0.49 states per eV and atom at the Fermi level.", "The resistivity times λ is 17.1 × 10⁻¹⁶ Ω m² in the ab plane and 32.9 along c, with a harmonic mean of 20.3."]}, "run_times": {"this_property": ["r²SCAN single point with band energies, 11 runs (16 atoms, 196 k-points): from 14 s (bands at 40 k-points) to 54 s (bands at 320 k-points) on 16 vCPUs (AMD EPYC), summing to 6.2 min.", "BoltzTraP2, band interpolation and Boltzmann transport, 5 runs (16 atoms, 11 bands): from 4 s (40 irreducible k-points) to 14 s (1,309 irreducible k-points) on 4 vCPUs (Intel Xeon), summing to 34 s.", "Together these used 1.7 vCPU-hours."]}}